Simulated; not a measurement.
{"formula": "TmNiGa", "space_group": "Pnma", "property": "electric field gradients and quadrupole couplings", "method": {"name": "r²SCAN", "program": "our DFT code", "known_error": "In our tests on 74 crystals, 83 quadrupole couplings of various elements lay typically 10% from the measured ones, and within 25% four times in five, though small ones can be far off."}, "notes": ["The gradients are for atoms at rest. Vzz is the tensor's principal value of largest size. A coupling is the size of eQVzz/h, for the isotope's tabulated quadrupole moment Q (Stone, IAEA, INDC(NDS)-0833, 2021).", "The gradient at Ni is less sure than the known error says. In our repeats of gradients over 0.3 × 10²¹ V/m² that passed our other checks, our DFT code's and VASP's sizes differed by over a quarter at 17 of 48 sites of Ni and 12 of 44 of Ir, against 4% of all others.", "In our tests on five metals of lanthanides with 4f in the core, each relaxed in both codes, our DFT code's and VASP's gradients at atoms other than the lanthanide and Pt differed by up to a quarter, and small ones and their asymmetries by more.", "Any hyperfine field from the 4f moments of Tm is left out.", "The remaining notes are on the crystal's structure and ground state.", "Tm is calculated as trivalent, with its 4f electrons held in the core, so their moment and levels are left out. Its PAW file is pslibrary's, regenerated with an added f projector that was set by agreement with VASP."], "caution": "Some of these results are doubtful; see the notes after them.", "values": {"sites": {"Tm": {"Vzz_1e21_V_per_m2": null}, "Ni": {"Vzz_1e21_V_per_m2": 4.15, "asymmetry": 0.48, "isotope": "61Ni", "quadrupole_coupling_size_MHz": 16.3, "highest_NQR_line_MHz": 8.44}, "Ga": {"Vzz_1e21_V_per_m2": 6.13, "asymmetry": 0.07, "Vzz_axis": "along a (towards a neighbouring Ni)", "isotope": "69Ga", "quadrupole_coupling_size_MHz": 25.4, "highest_NQR_line_MHz": 12.7}}}, "structure": {"cell": {"a": 6.721, "b": 4.226, "c": 7.197}, "sites": [["Tm", "4c", 0.0169, 0.25, 0.1968], ["Ni", "4c", 0.2901, 0.25, 0.9059], ["Ga", "4c", 0.178, 0.25, 0.5783]], "relaxed_in": "r²SCAN", "starting_structure": "a calculated one from the Materials Project"}, "ground_state": {"method": "r²SCAN", "program": "our DFT code", "energy_above_hull_meV_per_atom": 0, "magnetic_order_without_4f_moments": "none"}, "notes_on_the_results": {"notes": ["In 10²¹ V/m², Vzz comes out as +6.72 (asymmetry 0.73) at Tm. That isn't given as a value, since the 4f electrons are frozen as a round shell, which leaves out their own gradient.", "Among the atoms of Ga, Vzz lies along 2 different directions.", "By Löwdin's projections, Ga's p orbital along the axis of Vzz holds 0.82 electrons, and the two across it 0.91 each on average. These counts move charge from anions to cations, so they compare only between sites with like neighbours, and to about 0.03 electron. In our tests an imbalance of under 0.2 electron followed the gradient poorly.", "At Ni, a coarser mesh of k-points may change the gradient by up to a quarter, or by 0.04 × 10²¹ V/m² where it is small.", "The remaining notes are on the crystal's structure and ground state.", "Learned potentials relaxed some other structures of this formula and put them higher, and DFT didn't calculate them, so one may still be lower."]}, "run_times": {"this_property": ["Our DFT code, r²SCAN single point with electric field gradients, 2 runs (12 atoms): 12 s (450 k-points) and 21 s (924 k-points) on 16 vCPUs (AMD EPYC).", "Our DFT code, r²SCAN single point (12 atoms, 450 k-points): 17 s on 16 vCPUs (AMD EPYC).", "Together these used 13 vCPU-minutes."]}}